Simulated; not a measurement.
{"formula": "AlNbO4", "space_group": "C2/m", "property": "band gap", "method": {"name": "HSE06, without phonons or spin–orbit coupling, but for the values that name the coupling", "program": "dft"}, "notes": ["HSE06's band edges were sought on its k-mesh, at points where the ground state's bands lie at or near their edges, and where its own levels pointed to a narrower gap. So a place that symmetry doesn't fix is usually taken from those bands, and is only rough.", "Coordinates of k are in the reciprocal axes of the conventional cell.", "The remaining notes are on the crystal's structure and ground state.", "A crystal with this formula and space group has been made, but this one began from another, predicted structure, and needn't have the same arrangement of atoms."], "caution": "The crystal's structure or ground state is in some doubt; see the notes after the results.", "values": {"band_gap_eV": 4.67, "gap_type": "indirect", "valence_top_at": "near k = (1, 0.17, −0.5)", "conduction_bottom_at": "zone-boundary point k = (0, 0, 0.5)", "least_direct_gap_eV": 4.92, "least_direct_gap_at": "near k = (0.27, 0, −0.19)", "band_gap_with_spin_orbit_eV": 4.67}, "structure": {"cell": {"a": 11.828, "b": 3.769, "c": 6.611, "beta": 105.91}, "sites": [["Al", "4i", 0.0994, 0, 0.1814], ["Nb", "4i", 0.1905, 0, 0.7521], ["O", "4i", 0.0624, 0, 0.8778], ["O", "4i", 0.1291, 0, 0.4748], ["O", "4i", 0.2659, 0, 0.1721], ["O", "4i", 0.3651, 0, 0.8056]], "relaxed_in": "r²SCAN", "starting_structure": "a calculated one from the Materials Project"}, "ground_state": {"method": "r²SCAN", "program": "dft", "energy_above_hull_meV_per_atom": 51, "band_gap_eV": 3.55, "magnetic_order": "none"}, "notes_on_the_results": {"notes": ["Spin–orbit coupling doesn't change the gap in r²SCAN on this structure, and so is taken not to change HSE06's.", "The remaining notes are on the crystal's structure and ground state.", "The crystal lies 51 meV per atom above another structure of this formula, one from the Materials Project in space group C2/m too but with its atoms arranged differently."], "on_the_method": {"known_error": "In our tests on 35 oxides of early transition metals to which it gave over 4 eV, HSE06's gap was always wider than the measured one, mostly an edge of absorption, by 1.0 eV on average."}}, "run_times": {"this_property": ["HSE06 single point with band energies (12 atoms, 36 k-points, bands at 4 k-points): 9 s on 16 vCPUs (AMD EPYC).", "r²SCAN+SOC single point with band energies (12 atoms, 72 k-points, with a search for the band edges over many further k-points): 7 s on 16 vCPUs (AMD EPYC).", "Together these used 4.3 vCPU-minutes.", "Of these, the runs added for a study of the band edges with spin–orbit coupling (methods run: r²SCAN+SOC) used 1.9 vCPU-minutes.", "A calculation may also rest on runs that weren't added for it."]}}